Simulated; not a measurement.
{"formula": "Li3PO4", "space_group": "Pmn2_1", "property": "lattice thermal conductivity", "of": {"temperature_K": 300}, "method": {"name": "the phonons' Boltzmann equation with three-phonon, four-phonon and isotope scattering, and wave-like tunnelling between branches, on forces from r²SCAN", "program": "The DFT code, phono3py 4.13 and FourPhonon 1.3, with our own scripts for the force constants", "known_error": "In our test of r²SCAN near 300 K on 44 crystals that are bonded in three dimensions, it lay typically 13% above single crystals' measured values and 50% above polycrystals', and one in ten was off by a factor of 2."}, "notes": ["The conductivity is a mean over directions, for the perfect lattice as it is at 0 K, whether or not that survives to this temperature.", "The force constants were fitted to the forces in 86 randomly displaced supercells, with Born charges found by perturbation theory with r²SCAN.", "The strongest bonds set the cubic forces' share, which says little of a loosely held atom.", "The carriers' medians are weighted by the heat that each mode carries, and that of the free path needn't be the product of the other two. These medians follow whichever modes still carry the heat, so more scattering can raise them.", "Branches are counted from the lowest at each wavevector.", "The phonons' mesh has 441 wavevectors, and a listed mode's share of the heat is that of all its equivalent wavevectors together. The modes nearest Γ also stand for the longer waves that the mesh misses, so their shares, and those of the lowest frequencies, depend on the mesh.", "Tunnelling between branches is in the conductivity, and is left out of the shares of the heat and of the medians.", "The crystal is taken as perfectly ordered, and any mixing of its elements on one kind of site, as in a solid solution, would usually lower the conductivity, and greatly if their masses differ widely.", "An element's sites are numbered in the order in which the structure lists them.", "Wavevectors q are in the reciprocal axes of the conventional cell.", "The remaining notes are on the crystal's structure and ground state.", "The gap in r²SCAN is typically 20 to 30% too narrow, by our tests."], "structure": {"cell": {"a": 6.086, "b": 5.213, "c": 4.83}, "sites": [["Li", "2a", 0, 0.1581, 0], ["Li", "4b", 0.2473, 0.3272, 0.5009], ["P", "2a", 0, 0.8254, 0.509], ["O", "2a", 0, 0.1065, 0.4072], ["O", "2a", 0, 0.8198, 0.8285], ["O", "4b", 0.2082, 0.6865, 0.4026]], "relaxed_in": "r²SCAN", "starting_structure": "a measured one from the Crystallography Open Database"}, "values": {"conductivity_W_per_m_K": 17, "conductivity_by_axis_W_per_m_K": {"a": 16, "b": 13, "c": 21}, "isotopically_pure_conductivity_W_per_m_K": 17, "conductivity_in_100_nm_grains_W_per_m_K": 10, "conductivity_by_axis_within_one_100_nm_grain_W_per_m_K": {"a": 10, "b": 7.7, "c": 13}, "frequency_below_which_heat_is_carried_in_100_nm_grains_cm-1": {"50%": 118, "90%": 225}, "percent_of_heat_by_the_lowest_three_branches_in_100_nm_grains": 76, "lattice_thermal_diffusivity_mm2_per_s": 6.0, "isochoric_heat_capacity_MJ_per_m3_K": 2.79, "heat_carriers": {"median_free_path_nm": 56, "median_speed_km_per_s": 4.0, "median_lifetime_ps": 13, "percent_of_heat_capacity_that_carries_half_the_heat": 1.4}, "frequency_below_which_heat_is_carried_cm-1": {"50%": 97, "90%": 182}, "percent_of_heat_by_frequency_cm-1": {"0 to 50": 14, "50 to 75": 17, "75 to 100": 19, "100 to 125": 18, "125 to 150": 15, "150 to 175": 6, "175 to 200": 3, "200 to 225": 2, "225 to 250": 2, "over 250": 4}, "percent_of_heat_by_branch": {"1": 34, "2": 30, "3": 21, "4": 4, "5": 2, "6": 1, "7 to 48": 9}, "modes_that_carry_the_most_heat": [{"branch": 1, "at": "q = (0, 0, 1/9)", "equivalent_wavevectors": 2, "frequency_cm-1": 31, "speed_km_per_s": 4.0, "lifetime_ps": 120, "percent_of_heat": 2.4}, {"branch": 3, "at": "q = (1/7, 0, 1/9)", "equivalent_wavevectors": 4, "frequency_cm-1": 82, "speed_km_per_s": 7.2, "lifetime_ps": 18, "percent_of_heat": 2.1}, {"branch": 3, "at": "q = (1/7, 1/7, 1/9)", "equivalent_wavevectors": 8, "frequency_cm-1": 104, "speed_km_per_s": 6.7, "lifetime_ps": 11, "percent_of_heat": 2.0}, {"branch": 2, "at": "q = (0, 0, 1/9)", "equivalent_wavevectors": 2, "frequency_cm-1": 34, "speed_km_per_s": 4.4, "lifetime_ps": 80, "percent_of_heat": 1.9}, {"branch": 3, "at": "q = (0, 1/7, 1/9)", "equivalent_wavevectors": 4, "frequency_cm-1": 85, "speed_km_per_s": 6.8, "lifetime_ps": 17, "percent_of_heat": 1.9}, {"branch": 2, "at": "q = (1/7, 1/7, 1/9)", "equivalent_wavevectors": 8, "frequency_cm-1": 61, "speed_km_per_s": 4.4, "lifetime_ps": 22, "percent_of_heat": 1.8}, {"branch": 1, "at": "q = (0, 1/7, 1/9)", "equivalent_wavevectors": 4, "frequency_cm-1": 51, "speed_km_per_s": 4.1, "lifetime_ps": 44, "percent_of_heat": 1.8}, {"branch": 1, "at": "q = (1/7, 0, 1/9)", "equivalent_wavevectors": 4, "frequency_cm-1": 45, "speed_km_per_s": 4.3, "lifetime_ps": 44, "percent_of_heat": 1.8}], "heat_capacity_weighted_anharmonic_linewidth_percent_of_frequency": 1.1, "cubic_forces_at_classical_thermal_displacements_percent_of_harmonic": 15, "four_phonon_percent_of_heat_carrying_phonons_scattering": 6, "tunnelling_percent_of_conductivity": 2}, "ground_state": {"method": "r²SCAN", "program": "dft", "energy_above_hull_meV_per_atom": 0, "magnetic_order": "none"}, "notes_on_the_results": {"notes": ["The conductivity would be 7% higher without four-phonon scattering, and unchanged in the relaxation-time approximation.", "Our own correction for the longest sound waves, which phono3py's mesh samples poorly, gives 13% of the conductivity.", "The grains' walls are taken to scatter every phonon. The conductivity in grains includes 0.42 W/(m K) of tunnelling, which was calculated again with the walls' scattering added to the modes' widths. The values by axis within one grain include tunnelling.", "By the fitted force constants, the lowest optical mode at Γ is 164 cm⁻¹, moving the atoms mostly along a, with 69% of its kinetic energy on O (68% on O3) and 22% on P; and the lowest mode of the waves that double the cell, at q = (0, 1/2, 0), is 97 cm⁻¹, moving the atoms mostly along a, with 57% of its kinetic energy on O (33% on O3 and 13% on O1), 28% on P and 14% on Li. A mode can be low because its atoms are heavy, so these shares needn't show which atom is held most loosely.", "A separate calculation of its harmonic spectrum, by frozen waves, found no imaginary mode at its own wavevectors."]}, "run_times": {"this_property": ["Drawing of randomly displaced supercells: 3 s on 4 vCPUs (AMD EPYC).", "r²SCAN single point, 52 runs: from 4 s (64 atoms, 2×2×2 k-mesh) to 12 s (80 atoms, 2×2×2 k-mesh) on 16 vCPUs (AMD EPYC), summing to 6.7 min.", "r²SCAN single point, 38 runs: from 9 s (64 atoms, 3 k-points) to 16 s (80 atoms, 4 k-points) on 4 vCPUs (AMD EPYC), summing to 7.5 min.", "r²SCAN DFPT permittivity and Born charges with their ground state (16 atoms, 72 k-points, further k-points of its own for the field's response): 19 s on 4 vCPUs (Intel Xeon 6975P-C).", "phono3py and FourPhonon, phonon Boltzmann transport with three-phonon scattering and randomly sampled four-phonon processes, after a fit of force constants to given forces (16 atoms, 441 three-phonon q-points): 3.4 min on 16 vCPUs (AMD EPYC).", "Together these used 3.2 vCPU-hours."]}}